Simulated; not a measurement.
{"formula": "Ag5Co3F12", "space_group": "P-62m", "property": "a calculation that gave no result", "of": {"calculation": "magnetocrystalline anisotropy", "settings": {"functional": "r2SCAN", "self-consistent": false}}, "method": {"name": "magnetocrystalline anisotropy, for the crystal as relaxed in r²SCAN+U (U = 2.3 eV on Co)", "program": "dft"}, "notes": ["The remaining notes are on the crystal's structure and ground state.", "r²SCAN+U can choose the wrong magnetic order, or give one to a crystal that really has none."], "caution": "The crystal's structure or ground state is in some doubt; see the notes after the results.", "structure": {"cell": {"a": 9.888, "c": 3.153}, "sites": [["Ag", "2c", "1/3", "2/3", 0], ["Ag", "3f", 0.2783, 0, 0], ["Co", "3g", 0.658, 0, 0.5], ["F", "3f", 0.5292, 0, 0], ["F", "3f", 0.7923, 0, 0], ["F", "6k", 0.2174, 0.4455, 0.5]], "relaxed_in": "r²SCAN+U (U = 2.3 eV on Co)", "starting_structure": "a calculated one from the Alexandria database"}, "ground_state": {"method": "r²SCAN+U", "program": "dft", "energy_above_hull_meV_per_atom": 11, "magnetic_order": "ferromagnetic", "kind_of_order_is_decided_in_this_method": false}, "notes_on_the_results": {"notes": ["The anisotropy is not settled, since the spins' response to spin–orbit coupling comes out unstable. An unstable response may be the method's fault, or the calculated collinear order may be no minimum.", "The remaining notes are on the crystal's structure and ground state.", "The magnetic order is undecided, since the lowest states are too close to rank with confidence.", "The crystal comes out as a metal with its U, which suits insulators: a U favours moments, and an order of charges or orbitals that would open a gap can be missed."]}, "run_times": {"this_calculation": ["r²SCAN single point with force-theorem magnetic anisotropy, stopped by an error, 3 runs (20 atoms, 160 k-points, spin-polarised): 4.3 to 8.8 min each on 16 vCPUs (AMD EPYC), summing to 17 min."]}}